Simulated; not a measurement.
{"material": "A free film of polar orthorhombic (Pca2₁) ZrO2 with (111) faces, 6 layers of cations thick, in a 1×2 cell, at its crystal's own lattice, with 2 × (OH⁻ added on the polarisation's positive face and H⁺ added on its negative one) in the cell, doped with 1 × (2 La for Zr and 1 O vacancy) in the cell", "series": ["A free film of a compound in the phase polar orthorhombic (Pca2₁) with (111) faces, 6 layers of cations thick, in a 1×2 cell, at its crystal's own lattice, with 2 × (OH⁻ added on the polarisation's positive face and H⁺ added on its negative one) in the cell, doped with 1 × (2 La for the host's cation and 1 O vacancy) in the cell. What changes is the compound.", "A free film of ZrO2, 6 layers of cations thick, with 8 in each, at its crystal's own lattice, doped with 1 × (2 La for Zr and 1 O vacancy) in the cell. What changes is the phase and its face.", "A free film of polar orthorhombic (Pca2₁) ZrO2 with (111) faces, 6 layers of cations thick, in a 1×2 cell, at its crystal's own lattice, with 2 × (OH⁻ added on the polarisation's positive face and H⁺ added on its negative one) in the cell, doped with 1 × (a dopant's neutral group) in the cell. What changes is the dopant."], "method": "Plane-wave PAW DFT in VASP 6.6.1, with static nuclei and a 600 eV cutoff, on a neutral periodic film of Zr46La2O97H4 with 14 Å of vacuum and a dipole correction. It was cut from the crystal's r²SCAN+rVV10 structure (indexed on a cell of 5.273, 5.062 and 5.085 Å at 90.0°, 90.0° and 90.0°), with a face of 7.175 × 14.619 Å at 60.8°. Energies are on a 1×1 k-mesh that is shifted off Γ. There is no vibrational energy, substrate or electrode. The cell has 48 cation sites, 8 in each layer, so the dopants aren't dilute. At each depth the learned potential PET-MAD, with an electrostatic term of ours, searched their sites and surroundings, from the undoped film's r²SCAN+rVV10 structure. The dopants stay in the named layers of cations, or for an anion beside them, and anything that only balances their charge may lie about a layer further. The middle is only 2 layers under a face's, so it isn't the bulk. It is both central layers, which dopants may share, so the sign of the vacuum's step there can depend on which the search took. The faces' water and hydroxyls start as in the undoped film. Their protons may move, and their O may be replaced or taken, but they weren't otherwise searched again. A vacancy is the undoped film's site that ends empty, so one at an adsorbed water's or hydroxyl's place means that this has filled the vacancy in the lattice. r²SCAN+rVV10 relaxed the lowest few, with every atom free and steps from PET-MAD, and the other functionals' values are single points on the lowest that keeps the phase, or failing that the lowest. For the solution energy the undoped film takes up 2 cations of hexagonal La2O3 and gives off 2 cations of monoclinic ZrO2. By our own mark, a doped film keeps its phase if the bonds of the half of its cations that lie furthest from the dopants are, as vectors, within 0.16 Å of the undoped film's on average.", "known_errors": ["r²SCAN+rVV10's segregation energies, against 4 estimated from annealed surfaces (Y in ZrO2 and Al2O3, Ca in MgO and Mg in Al2O3): 143% off on average (our mark is 50%), and 3 are too large in size; 4 of 4 have the right sign. This missed our marks. Their trends across dopants, and the solution energies, are unchecked.", "The crystals' ionisation energies in HSE06, one-shot or self-consistent, against 9 from photoemission on oxides and GaN: 7% off on average (our mark is 10%), and 3 are too large in size; the changes between them are 71% off (mark 50%), and 24 of 27 go the right way. This missed our marks.", "A search with twice the effort, from another seed, found a lower form, by over 0.05 eV a cell, in 3 of 35 of the dopants' depths that keep their phase. The largest gain was 1.05 eV a cell, or 70% of their mean solution energy.", "With hydrogen on the faces, the levels depend on which of several nearly tied arrangements is lowest. In 33 of our first 94 watered films with several forms, those within 0.1 eV of each other differed by over 0.5 eV in the vacuum's step, and by up to 1.9 eV, or 30% of an ionisation energy.", "In PBEsol, Quantum ESPRESSO's energies for each area differ from VASP's by 1.1% on average, in 82 of our bare films.", "On average over the 319 of our bare ZrO2 films that had both, one-shot HSE06 differs from self-consistent HSE06 by 0.2% in the energy for each area, +0.05 eV (+0.6%) in the ionisation energy and +0.12 eV (+2.4%) in the gap.", "A dopant's own empty level may be further off. One-shot gaps are wider than self-consistent ones by 10% in TiO2, 32% in CeO2, and within 5% of them in our other compounds that had both.", "A doped film often has several nearly tied forms, and which is lowest can change the vacuum's step by 1 eV, or as much as its whole size."], "doubts": ["Some of these results are doubtful; see the notes after them."], "thickness_at_the_crystal's_density_nm": 1.78, "the_polarisation's_positive_face": "bottom", "segregation_energy_eV_per_La": {"about": "The film's energy with the dopants there, over that with them in its middle.", "in the top layer": {"r²SCAN+rVV10": -1.593, "r²SCAN": -1.574, "PBEsol": -1.443, "LDA": -1.458, "methods_agree_on_the_sign": "yes"}, "in the bottom layer": {"r²SCAN+rVV10": -2.031, "r²SCAN": -2.026, "PBEsol": -1.927, "LDA": -2.009, "one-shot HSE06": -2.143, "methods_agree_on_the_sign": "yes"}}, "about_the_edges": "Against the vacuum beside each face. The film's own edges are its last filled and first empty levels, wherever in the film they lie.", "the_undoped_film's_own_edges_eV": {"r²SCAN+rVV10": {"top": {"ionisation_energy": 6.23, "electron_affinity": 2.04}, "bottom": {"ionisation_energy": 6.5, "electron_affinity": 2.3}, "gap": 4.2}, "one-shot HSE06": {"top": {"ionisation_energy": 6.98, "electron_affinity": 1.58}, "bottom": {"ionisation_energy": 7.24, "electron_affinity": 1.84}, "gap": 5.4}}, "about_the_sites": "Coordinations are Hoppe's effective ones, with their weighted bond lengths, and charges are Bader's. A vacancy's place is the undoped film's O site that is left over when the others are paired with the doped film's anions. Those often move so that two or more sites share the vacancy, and another of them, a few Å away, could then as well have been given.", "with_the_dopants": {"in the top layer": {"search": "PET-MAD relaxed 1336 starts, of which 0 left the phase, and r²SCAN+rVV10 relaxed 3. Of PET-MAD's starts, 4 came from the forms that like dopants or hosts take. The others ended +0.01 and +0.15 eV from this one.", "r²SCAN+rVV10_change_in_the_bonds_far_from_them_A": 0.0, "that_change_in_each_layer_from_the_top_A": [0.47, 0.1, 0.02, 0.01, 0.0, 0.0], "solution_energy_eV_per_La": {"r²SCAN+rVV10": -0.986, "r²SCAN": -0.986, "PBEsol": -0.991, "LDA": -1.063, "methods_agree_on_the_sign": "yes"}, "change_from_the_undoped_film_in_the_top's_vacuum_over_the_bottom's_eV": {"r²SCAN+rVV10": -0.56, "r²SCAN": -0.56, "PBEsol": -0.55, "LDA": -0.55}, "r²SCAN+rVV10_sites": [{"what": "La", "depth_under_the_top_layer_A": -0.32, "coordination": 6.4, "bond_A": 2.443, "bader_charge_e": 2.19}, {"what": "La", "depth_under_the_top_layer_A": -0.35, "distances_to_those_before_A": [3.73], "coordination": 6.7, "bond_A": 2.442, "bader_charge_e": 2.19}, {"what": "O vacancy", "depth_under_the_top_layer_A": -1.26, "distances_to_those_before_A": [4.82, 3.41]}]}, "in the middle": {"search": "PET-MAD relaxed 922 starts, of which 0 left the phase, and r²SCAN+rVV10 relaxed 5. Of PET-MAD's starts, 2 came from the forms that like dopants or hosts take. The others ended +0.01, +0.18, +0.23 and +0.24 eV from this one.", "r²SCAN+rVV10_change_in_the_bonds_far_from_them_A": 0.04, "that_change_in_each_layer_from_the_top_A": [0.01, 0.02, 0.09, 0.33, 0.32, 0.21], "solution_energy_eV_per_La": {"r²SCAN+rVV10": 0.607, "r²SCAN": 0.588, "PBEsol": 0.452, "LDA": 0.395, "one-shot HSE06": 0.523, "methods_agree_on_the_sign": "yes"}, "change_from_the_undoped_film_in_the_top's_vacuum_over_the_bottom's_eV": {"r²SCAN+rVV10": 0.79, "r²SCAN": 0.79, "PBEsol": 0.73, "LDA": 0.73}, "the_film's_own_edges_eV": {"r²SCAN+rVV10": {"top": {"ionisation_energy": 6.31, "electron_affinity": 2.62}, "bottom": {"ionisation_energy": 5.77, "electron_affinity": 2.09}, "gap": 3.69}, "one-shot HSE06": {"top": {"ionisation_energy": 7.05, "electron_affinity": 2.15}, "bottom": {"ionisation_energy": 6.52, "electron_affinity": 1.62}, "gap": 4.9}}, "r²SCAN+rVV10_sites": [{"what": "La", "depth_under_the_top_layer_A": 8.99, "coordination": 8.0, "bond_A": 2.477, "bader_charge_e": 2.15}, {"what": "La", "depth_under_the_top_layer_A": 9.0, "distances_to_those_before_A": [3.54], "coordination": 7.1, "bond_A": 2.435, "bader_charge_e": 2.13}, {"what": "O vacancy", "depth_under_the_top_layer_A": 10.94, "distances_to_those_before_A": [4.06, 3.34]}]}, "in the bottom layer": {"search": "PET-MAD relaxed 1406 starts, of which 0 left the phase, and r²SCAN+rVV10 relaxed 5. Of PET-MAD's starts, 2 came from the forms that like dopants or hosts take. The others ended +0.22, +0.41, +0.43 and +0.43 eV from this one.", "r²SCAN+rVV10_change_in_the_bonds_far_from_them_A": 0.0, "that_change_in_each_layer_from_the_top_A": [0.0, 0.0, 0.01, 0.02, 0.08, 0.4], "solution_energy_eV_per_La": {"r²SCAN+rVV10": -1.423, "r²SCAN": -1.438, "PBEsol": -1.475, "LDA": -1.614, "one-shot HSE06": -1.62, "methods_agree_on_the_sign": "yes"}, "change_from_the_undoped_film_in_the_top's_vacuum_over_the_bottom's_eV": {"r²SCAN+rVV10": 0.16, "r²SCAN": 0.16, "PBEsol": 0.16, "LDA": 0.16}, "the_film's_own_edges_eV": {"r²SCAN+rVV10": {"top": {"ionisation_energy": 6.3, "electron_affinity": 2.01}, "bottom": {"ionisation_energy": 6.4, "electron_affinity": 2.11}, "gap": 4.29}, "one-shot HSE06": {"top": {"ionisation_energy": 7.05, "electron_affinity": 1.54}, "bottom": {"ionisation_energy": 7.14, "electron_affinity": 1.63}, "gap": 5.51}}, "r²SCAN+rVV10_sites": [{"what": "La", "depth_under_the_top_layer_A": 15.08, "coordination": 6.4, "bond_A": 2.457, "bader_charge_e": 2.19}, {"what": "La", "depth_under_the_top_layer_A": 15.09, "distances_to_those_before_A": [7.28], "coordination": 6.0, "bond_A": 2.429, "bader_charge_e": 2.19}, {"what": "O vacancy", "depth_under_the_top_layer_A": 16.29, "distances_to_those_before_A": [3.52, 4.73]}]}}, "r²SCAN+rVV10_structure_with_the_dopants_in_the_bottom_layer": {"cell_A": [[7.175, 0.0, 0.0], [7.143, 12.756, 0.0], [0.0, 0.0, 33.4]], "fractional_positions": {"H": "0.6281 0.3083 0.7907; 0.6282 0.8083 0.7907; 0.2423 0.9688 0.2397; 0.5361 0.8636 0.2093", "O": "0.5815 0.2858 0.7677; 0.5815 0.7857 0.7677; 0.0718 0.1379 0.7561; 0.0718 0.6379 0.7561; 0.6419 0.0870 0.7491; 0.6419 0.5870 0.7491; 0.1260 0.8244 0.7486; 0.1260 0.3245 0.7486; 0.4780 0.9748 0.7355; 0.4780 0.4749 0.7354; 0.0031 0.9987 0.7115; 0.0031 0.4987 0.7114; 0.4655 0.2494 0.7015; 0.4655 0.7494 0.7015; 0.8443 0.2909 0.7004; 0.8443 0.7909 0.7004; 0.2668 0.1322 0.6768; 0.2668 0.6322 0.6768; 0.7335 0.9795 0.6671; 0.7335 0.4795 0.6670; 0.3203 0.9290 0.6637; 0.3204 0.4290 0.6637; 0.8075 0.1528 0.6606; 0.8074 0.6528 0.6605; 0.1366 0.8251 0.6446; 0.1367 0.3251 0.6446; 0.6632 0.3369 0.6229; 0.6631 0.8369 0.6229; 0.1279 0.0885 0.6135; 0.1279 0.5885 0.6134; 0.5126 0.1312 0.6111; 0.5123 0.6314 0.6111; 0.9204 0.4742 0.5872; 0.9204 0.9741 0.5872; 0.3858 0.3262 0.5793; 0.3855 0.8262 0.5793; 0.9811 0.7705 0.5754; 0.9811 0.2705 0.5754; 0.4680 0.9952 0.5716; 0.4681 0.4953 0.5715; 0.7955 0.6669 0.5560; 0.7955 0.1668 0.5560; 0.3247 0.1783 0.5342; 0.3246 0.6784 0.5341; 0.7865 0.4283 0.5241; 0.7865 0.9281 0.5240; 0.1681 0.4753 0.5222; 0.1675 0.9752 0.5222; 0.5764 0.3149 0.4989; 0.5756 0.8150 0.4989; 0.0439 0.1694 0.4909; 0.0427 0.6703 0.4908; 0.6427 0.1111 0.4866; 0.6428 0.6113 0.4866; 0.1289 0.3372 0.4826; 0.1277 0.8374 0.4825; 0.4551 0.0087 0.4677; 0.4555 0.5088 0.4673; 0.9854 0.5213 0.4455; 0.9840 0.0209 0.4453; 0.4486 0.2688 0.4352; 0.4473 0.7693 0.4351; 0.8255 0.3173 0.4342; 0.8207 0.8185 0.4335; 0.2371 0.1546 0.4107; 0.2321 0.6566 0.4106; 0.7065 0.5098 0.4019; 0.7047 0.0091 0.4012; 0.3051 0.4531 0.3971; 0.3040 0.9539 0.3969; 0.7874 0.1795 0.3936; 0.7865 0.6805 0.3934; 0.1166 0.8515 0.3803; 0.1206 0.3510 0.3802; 0.6478 0.3627 0.3561; 0.6418 0.8633 0.3538; 0.4795 0.6599 0.3464; 0.4777 0.1597 0.3461; 0.1043 0.6123 0.3461; 0.1038 0.1129 0.3458; 0.9142 0.4964 0.3215; 0.9109 0.9970 0.3209; 0.9820 0.2918 0.3144; 0.9773 0.7933 0.3132; 0.3811 0.8366 0.3090; 0.4031 0.3312 0.3073; 0.4458 0.5191 0.3045; 0.4382 0.0221 0.3018; 0.8039 0.7045 0.2728; 0.7983 0.2156 0.2678; 0.2527 0.2161 0.2571; 0.2481 0.7101 0.2569; 0.7954 0.4290 0.2558; 0.1347 0.4996 0.2553; 0.7975 0.9294 0.2542; 0.1020 0.0133 0.2540; 0.4675 0.8711 0.2347", "Zr": "0.3127 0.1562 0.7338; 0.3127 0.6562 0.7338; 0.3190 0.8929 0.7270; 0.3190 0.3929 0.7270; 0.8072 0.1641 0.7266; 0.8072 0.6641 0.7266; 0.8064 0.9291 0.7253; 0.8064 0.4292 0.7253; 0.9977 0.9948 0.6433; 0.9977 0.4949 0.6433; 0.9818 0.2399 0.6422; 0.9817 0.7399 0.6422; 0.4780 0.2628 0.6386; 0.4779 0.7629 0.6386; 0.4645 0.0089 0.6350; 0.4645 0.5090 0.6350; 0.6575 0.3345 0.5552; 0.6574 0.8345 0.5551; 0.6465 0.0789 0.5520; 0.6461 0.5793 0.5519; 0.1350 0.1064 0.5498; 0.1348 0.6067 0.5497; 0.1255 0.3503 0.5466; 0.1253 0.8503 0.5465; 0.3178 0.1761 0.4668; 0.3171 0.6767 0.4665; 0.3071 0.4208 0.4631; 0.3059 0.9210 0.4629; 0.7969 0.4486 0.4611; 0.7957 0.9481 0.4607; 0.7845 0.1918 0.4579; 0.7837 0.6929 0.4577; 0.9776 0.5191 0.3779; 0.9765 0.0180 0.3773; 0.9738 0.2618 0.3769; 0.9663 0.7639 0.3751; 0.4561 0.2892 0.3718; 0.4540 0.7906 0.3714; 0.4450 0.5368 0.3689; 0.4470 0.0339 0.3672; 0.6656 0.3621 0.2926; 0.6488 0.8625 0.2870; 0.1185 0.1394 0.2845; 0.1221 0.6261 0.2838; 0.0997 0.8707 0.2798; 0.1041 0.3814 0.2792", "La": "0.6264 0.1143 0.2767; 0.6163 0.6153 0.2764"}}, "notes_on_the_results": {"doubts": ["With the host's own atoms put back, the film with the dopants in the top layer relaxes in PET-MAD to 0.32 eV over the undoped film, so its values probably include a lasting rearrangement of the host or its protons.", "PET-MAD hasn't shown that the film with the dopants in the middle returns to its phase with the host's own atoms put back, so its values may include a lasting rearrangement of the host.", "PET-MAD hasn't shown that the film with the dopants in the bottom layer returns to its phase with the host's own atoms put back, so its values may include a lasting rearrangement of the host."]}, "run_times": ["a crystal's r²SCAN+rVV10 relaxation in VASP, with steps from PET-MAD, 2 runs (12 atoms): 274 to 1,361 s each on 16 vCPUs (AMD EPYC).", "a search of the faces with the learned potential PET-MAD, 4 runs (72 to 150 atoms): 209 to 1,429 s each on 16 vCPUs (AMD EPYC, Intel Xeon).", "a film's r²SCAN+rVV10 relaxation in VASP, with steps from PET-MAD, 20 runs (149 to 150 atoms): 1,282 to 6,696 s each on 32 vCPUs (AMD EPYC, Intel Xeon).", "a search of the dopants' sites with the learned potential PET-MAD, 16 runs (149 atoms): 402 to 1,906 s each on 32 vCPUs (AMD EPYC, Intel Xeon).", "a search of the dopants' sites with the learned potential PET-MAD, 3 runs (149 atoms): 139 to 493 s each on 8 vCPUs (AMD EPYC).", "a film's single points in VASP, in r²SCAN+rVV10, r²SCAN, PBEsol and the LDA, with Bader's charges by critic2, 4 runs (149 to 150 atoms): 4,583 to 6,214 s each on 32 vCPUs (AMD EPYC, Intel Xeon).", "an HSE06 single point in VASP, with no result as it passed its time limit: 18,004 s on 32 vCPUs (Intel Xeon).", "an HSE06 single point in VASP, with no result as it passed its time limit: 18,004 s on 60 vCPUs (Intel Xeon).", "a film's one-shot HSE06 single point in VASP, after one in r²SCAN+rVV10, 3 runs (149 to 150 atoms): 4,572 to 13,047 s each on 32 vCPUs (AMD EPYC, Intel Xeon).", "a crystal's single points in VASP, in r²SCAN+rVV10, r²SCAN, PBEsol and the LDA, with Bader's charges by critic2, 2 runs (5 to 24 atoms): 186 to 554 s each on 8 vCPUs (AMD EPYC).", "a crystal's one-shot HSE06 single point in VASP, after one in r²SCAN+rVV10 (24 atoms): 256 s on 16 vCPUs (Intel Xeon).", "a crystal's r²SCAN+rVV10 relaxation in VASP, with steps from PET-MAD (5 atoms): 461 s on 8 vCPUs (AMD EPYC).", "a crystal's one-shot HSE06 single point in VASP, after one in r²SCAN+rVV10, 2 runs (5 to 12 atoms): 155 to 197 s each on 8 vCPUs (AMD EPYC).", "a crystal's single points in VASP, in r²SCAN+rVV10, r²SCAN, PBEsol and the LDA, with Bader's charges by critic2 (12 atoms): 179 s on 16 vCPUs (AMD EPYC)."]}